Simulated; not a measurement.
{"formula": "Na2Ba2SrAl4F20", "space_group": "P2_1/c", "property": "spin–orbit splittings at the band edges", "method": {"name": "r²SCAN with spin–orbit coupling", "program": "dft", "known_error": "In our tests on 11 semiconductors with no atom heavier than tellurium, r²SCAN's split-off energies were typically 5% under the measured ones (in Carrier and Wei, arXiv:cond-mat/0403409), while its gaps are usually too narrow, and its spin splittings have had only one test against measurement (Sakano et al., arXiv:1205.3005)."}, "notes": ["The bands, and so the gap, were made self-consistent with spin–orbit coupling, with no atom moved.", "The crystal has an inversion, which with time reversal keeps every level twofold, so no band's spins are split.", "The remaining notes are on the crystal's structure and ground state.", "The gap of a halide in r²SCAN is typically 25 to 35% too narrow, by our tests."], "structure": {"cell": {"a": 5.233, "b": 20.233, "c": 8.735, "beta": 126.23}, "sites": [["Na", "4e", 0.2291, 0.0901, 0.7338], ["Ba", "4e", 0.0264, 0.2223, 0.0071], ["Sr", "2a", 0, 0, 0], ["Al", "4e", 0.2983, 0.6012, 0.2851], ["Al", "4e", 0.4787, 0.6374, 0.961], ["F", "4e", 0.0983, 0.6762, 0.8404], ["F", "4e", 0.121, 0.0995, 0.423], ["F", "4e", 0.184, 0.6043, 0.4421], ["F", "4e", 0.3088, 0.6891, 0.2791], ["F", "4e", 0.3082, 0.5136, 0.2998], ["F", "4e", 0.2888, 0.1021, 0.0153], ["F", "4e", 0.3119, 0.5672, 0.8066], ["F", "4e", 0.3413, 0.2067, 0.3827], ["F", "4e", 0.42, 0.5959, 0.1247], ["F", "4e", 0.4605, 0.1775, 0.6996]], "relaxed_in": "r²SCAN", "starting_structure": "a calculated one from the Materials Project"}, "values": {"r²SCAN_gap_without_the_coupling_eV": 8.29, "r²SCAN_gap_with_the_coupling_eV": 8.28, "valence_top_at": "Γ", "conduction_bottom_at": "Γ", "valence_spin_splitting_meV": 0, "valence_spin_splitting_coefficient_α_eV_Å": 0, "conduction_spin_splitting_meV": 0, "conduction_spin_splitting_coefficient_α_eV_Å": 0}, "ground_state": {"method": "r²SCAN", "program": "dft", "energy_above_hull_meV_per_atom": 1, "magnetic_order": "none"}, "notes_on_the_results": {"notes": ["Without the coupling, neither edge is a threefold level that lies clear of the other bands, so no split-off energy is given."]}, "run_times": {"this_property": ["r²SCAN+SOC single point with band energies (58 atoms, 16 k-points, with a search for the band edges over many further k-points): 59 s on 16 vCPUs (AMD EPYC)."]}}